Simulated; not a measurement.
{"formula": "Rb2CeUO6", "space_group": "Fm-3m", "property": "effective masses", "method": {"name": "r²SCAN without spin–orbit coupling or phonons, as the bare bands' conductivity masses, averaged over each edge's carriers at 300 K", "program": "The DFT code and BoltzTraP2 26.3.1"}, "notes": ["The distance to the next band is the least at one k-point, among the states within 0.1 eV of the edge.", "A density-of-states mass gives the effective density of states at 300 K, and can lie under the conductivity mass where a band isn't parabolic.", "Values are capped at 50 mₑ. A heavier mass is only rough, and the interpolation's noise can make it far too light.", "In reality an actinide's 5f bands are much changed by spin–orbit coupling and by correlation, which are left out, so the figures for any edge that is made of them are only a rough guide.", "The remaining notes are on the crystal's structure and ground state.", "Where empty 5f levels set the gap, that in r²SCAN can be far narrower than a hybrid functional's, and we haven't tested it against measurement.", "With spin–orbit coupling a gap in r²SCAN is usually too narrow, so it needn't be nearer the real one than the gap without."], "caution": "Some of these results are doubtful; see the notes after them.", "structure": {"cell": {"a": 8.707}, "sites": [["Rb", "8c", 0.25, 0.25, 0.25], ["Ce", "4a", 0, 0, 0], ["U", "4b", 0.5, 0.5, 0.5], ["O", "24e", 0.2599, 0, 0]], "relaxed_in": "r²SCAN", "starting_structure": "a calculated one from the Alexandria database"}, "values": {"electron_mass_mₑ": "over 50", "electron_density_of_states_mass_mₑ": 45, "effective_density_of_conduction_states_at_300_K_per_cm3": 7.5e+21, "conduction_bottom_at": "Γ", "distance_to_the_next_conduction_band_eV": 0.14, "hole_mass_mₑ": 1.1, "hole_density_of_states_mass_mₑ": 3.1, "effective_density_of_valence_states_at_300_K_per_cm3": 1.4e+20, "valence_top_at": "Γ", "distance_to_the_next_valence_band_eV": 0.0}, "ground_state": {"method": "r²SCAN", "program": "dft", "energy_above_hull_meV_per_atom": 37, "magnetic_order": "none"}, "notes_on_the_results": {"notes": ["Electrons, whose edge lies at Γ: 1600 mₑ in all directions. Their density-of-states mass, with all bands and valleys, is 44.7 mₑ. At the edge's own wavevector, the next band lies 0.15 eV higher. Among the states within 0.1 eV of the edge, that vertical distance falls to about 0.14 eV.", "Three bands meet at the valence top, to within 5 meV.", "The conduction band may be cerium's 4f, which r²SCAN misplaces."], "on_the_method": {"known_error": "We have no test on bands as narrow as its electrons', whose masses depend strongly on the functional, and whose real carriers often hop as small polarons."}}, "run_times": {"this_property": ["r²SCAN single point with band energies, 4 runs (10 atoms, 4×4×4 k-mesh): from 8 s (bands at 1 k-point) to 23 s (bands at 103 k-points) on 4 vCPUs (Intel Xeon), summing to 59 s.", "r²SCAN single point with band energies, 3 runs (10 atoms, 4×4×4 k-mesh): from 7 s (bands at 164 k-points) to 13 s (bands at 320 k-points) on 16 vCPUs (Intel Xeon), summing to 33 s.", "BoltzTraP2, band interpolation and Boltzmann transport (10 atoms, 14 bands, 322 irreducible k-points): 16 s on 4 vCPUs (Intel Xeon).", "Together these used 14 vCPU-minutes."]}}